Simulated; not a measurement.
{"material": "amorphous SiO₂/largely crystalline HfO₂ with an oxide layer of 50% Ba and 50% Th", "family": "dipole layers between amorphous silica and largely crystalline hafnia", "design": {"dopant": "Ba", "codopant": "Th", "share": 50}, "added_cations_1e14_per_cm2": {"Ba": 3.63, "Th": 3.63}, "method": "Learned potentials made this structure. NEP89 quenched the two films, and PET-MAD relaxed them, and then, with every mass set to 25 u, melted the middle of the stack at 5000 K, held it at 3200 K for 4.5 ps, cooled it to 1400 K in 9 ps and then to 100 K, and relaxed it. r²SCAN at 500 eV (PAW, Γ point, dipole correction) then relaxed it for up to 12 steps, towards 0.12 eV/Å. Atoms tagged 0 stayed where the potentials put them, and those tagged 2 moved as one body. The undoped stacks' and crystalline oxides' values were calculated beforehand in the DFT code, with the same PAW files. A threshold shift is the vacuum step of a blank, which is the same stack with a layer of HfO₂, less this stack's.", "check_against_measurements": "This method missed its check: for six elements, differences between mean shifts were 0.32 V off, where 0.25 was allowed and predicting no change gives 0.44. That supports a large change's direction, and not its size. The other quantities are unchecked. No measured shift was compared for Ba. No measured shift was compared for Th.", "limits": "There is no silicon channel, gate metal or fixed charge, and the layer was put at the interface by hand. The potentials have no explicit long-range electrostatics. PET-MAD's energies favour large dipoles more than r²SCAN's do, so it probably exaggerates differences between layers. The slab's free faces can set its gap. The melt's height is fixed by an assumed volume for each oxide, which the added thickness mostly repeats.", "note": "This is one small glass. Its step scatters from glass to glass by 0.6 to 1.2 V, depending on the layer, so only the mean of many is a prediction. A state's shares are as the DFT code divides it among the atoms, and another division would give other shares.", "zero_of_the_shifts": "The blank only adds HfO₂ to HfO₂, which should shift nothing, yet its vacuum step lies 0.26 ± 0.05 V from that of the stack with no layer, for an unknown cause. So the zero of these shifts is unsure by about that much, and those from the blank were mostly more negative than the measured ones.", "threshold_shift_of_all_cells_V": {"mean": -1.018, "standard_error": 0.074, "cells": 128, "mean_from_the_stack_with_no_layer": -0.753}, "r2SCAN": {"vacuum_step_hafnia_less_silica_eV": -1.668, "slab_gap_eV": 3.816, "highest_filled_state_shares": {"O": 0.93, "Si": 0.03, "Hf": 0.0, "Ba": 0.01, "Th": 0.03}, "lowest_empty_state_shares": {"O": 0.39, "Si": 0.0, "Hf": 0.61, "Ba": 0.0, "Th": 0.0}, "threshold_shift_V": 0.075, "largest_force_left_eV_per_angstrom": 0.11, "dopants": {"Ba": {"effective_coordination_number": 5.32, "oxygen_bond_angstrom": 2.729, "share_of_its_oxygens_on_Si": 0.57, "share_of_its_oxygens_on_Hf": 0.48}, "Th": {"effective_coordination_number": 5.8, "oxygen_bond_angstrom": 2.341, "share_of_its_oxygens_on_Si": 0.52, "share_of_its_oxygens_on_Hf": 0.43}}, "Si_O_Si_bridges": 42, "oxygens_on_one_Si": 13, "O_O_bonds": 0}, "structure_from_the_learned_potentials": {"cell_angstrom": [10.5, 10.5, 30.0], "elements": "O O O Si O O Si O O Si Si Si O O Si Si O Si O Si O Si Si Si O O Si O Si O O O Si Si O O Si O O Si O O Si O O O O O O O O O O Si O Si Si O O Si O O O O O O O O Si O O O O O O O Hf Hf Hf Hf Hf Hf O Hf O Hf O O O O Hf O Hf O O O Hf O O Hf O O O O O O Hf Hf O O O O Hf Hf O O O O O O O O O O Hf O O O O O Hf Hf Hf Hf O Hf O Hf O O O O O Hf Ba O O Th O O O O O Ba O Th Ba Th O Th O O O Ba", "tags": "10010000100000111011110111110010001010000100001011110011000110000111010121122221211111121222112222112211111121212121211121222121221122221212122111111111111111111111", "positions_angstrom": [[2.231, 2.143, 11.827], [1.394, 6.51, 7.544], [8.62, 4.161, 5.286], [9.766, 5.714, 10.552], [8.257, 10.079, 8.826], [5.277, 7.773, 5.758], [3.845, 8.242, 6.326], [9.301, 0.424, 6.725], [2.844, 6.642, 11.275], [4.896, 7.31, 9.037], [1.675, 0.043, 8.912], [8.517, 4.153, 8.414], [9.757, 8.275, 7.458], [2.667, 0.768, 7.875], [8.357, 10.299, 10.43], [6.876, 2.236, 11.189], [3.107, 5.767, 17.341], [6.628, 7.547, 6.612], [4.552, 5.803, 9.534], [2.542, 0.247, 11.982], [4.078, 2.046, 10.019], [8.697, 7.935, 12.318], [4.367, 3.67, 6.329], [3.787, 7.93, 11.713], [8.104, 8.846, 11.121], [0.092, 4.53, 11.246], [2.488, 7.065, 16.586], [9.603, 0.57, 11.05], [2.022, 5.938, 6.161], [6.277, 7.185, 8.179], [4.752, 8.22, 10.378], [3.202, 4.806, 6.195], [3.911, 0.792, 6.864], [8.727, 9.536, 7.376], [6.456, 2.804, 9.693], [3.847, 7.892, 7.93], [0.037, 9.768, 13.572], [3.892, 2.138, 5.906], [4.679, 3.568, 7.918], [0.535, 7.675, 8.264], [0.061, 2.708, 6.455], [8.246, 2.962, 11.668], [7.195, 4.681, 5.957], [7.486, 8.92, 6.544], [1.434, 8.998, 8.508], [0.747, 5.16, 5.444], [10.165, 8.486, 12.708], [3.81, 9.864, 6.083], [10.488, 6.894, 9.639], [7.021, 0.622, 10.915], [4.01, 4.276, 11.653], [6.294, 5.274, 14.734], [7.202, 4.192, 7.495], [10.064, 4.243, 6.106], [8.906, 6.433, 11.765], [3.361, 5.332, 10.533], [5.148, 2.332, 8.847], [7.341, 6.294, 5.895], [0.371, 0.977, 8.711], [3.188, 3.028, 10.911], [2.286, 0.126, 10.373], [2.702, 7.331, 5.572], [9.688, 4.899, 7.557], [8.979, 2.593, 8.531], [5.714, 4.137, 5.479], [3.808, 0.414, 12.999], [2.441, 4.146, 9.907], [8.472, 5.039, 9.751], [9.943, 1.676, 7.579], [4.723, 7.78, 12.998], [5.21, 1.019, 7.86], [2.636, 8.994, 12.128], [9.974, 0.87, 24.714], [9.752, 10.205, 16.927], [10.015, 9.754, 21.09], [1.225, 3.263, 22.698], [2.977, 4.681, 23.179], [1.225, 2.018, 24.286], [8.23, 7.263, 24.289], [10.014, 8.281, 17.371], [6.477, 4.682, 23.178], [8.25, 3.578, 20.535], [6.739, 2.202, 20.185], [8.243, 8.847, 20.488], [1.497, 1.428, 19.499], [0.291, 1.073, 15.655], [10.002, 4.472, 21.11], [8.236, 8.512, 22.706], [7.962, 4.653, 18.885], [1.226, 5.791, 22.898], [9.978, 9.927, 23.192], [1.228, 8.512, 22.705], [0.994, 3.12, 20.506], [6.42, 4.563, 21.082], [9.981, 8.559, 24.668], [2.976, 8.561, 24.662], [8.226, 2.016, 24.284], [2.974, 3.313, 24.654], [4.425, 6.612, 19.987], [6.252, 5.749, 19.195], [9.975, 3.312, 24.659], [4.725, 0.542, 22.895], [9.583, 7.875, 19.307], [6.426, 9.824, 21.06], [6.83, 7.432, 20.167], [1.681, 6.801, 20.021], [4.872, 8.441, 20.569], [2.861, 5.416, 19.302], [4.728, 5.795, 22.891], [4.737, 4.214, 18.973], [6.474, 3.312, 24.65], [2.953, 4.07, 20.976], [2.974, 9.929, 23.188], [6.182, 0.6, 19.088], [2.981, 6.118, 24.707], [5.274, 1.282, 17.503], [8.228, 0.539, 22.9], [9.615, 2.156, 20.11], [1.273, 4.208, 18.909], [4.327, 1.303, 19.977], [2.976, 0.872, 24.71], [7.682, 7.927, 13.549], [1.224, 0.54, 22.901], [4.723, 3.269, 22.695], [6.476, 9.93, 23.187], [5.003, 9.422, 18.857], [6.478, 6.119, 24.706], [8.57, 7.305, 16.537], [8.232, 3.263, 22.697], [8.229, 5.792, 22.895], [10.13, 0.713, 18.764], [4.867, 3.067, 20.609], [4.724, 2.018, 24.28], [4.729, 7.265, 24.285], [9.977, 6.117, 24.711], [9.978, 4.678, 23.183], [10.26, 2.089, 17.314], [1.228, 7.264, 24.29], [9.4, 0.337, 14.027], [6.479, 8.561, 24.659], [2.986, 9.342, 20.881], [4.727, 8.517, 22.703], [6.474, 0.872, 24.708], [1.136, 8.57, 20.492], [6.458, 5.161, 12.29], [5.913, 6.196, 17.354], [0.824, 9.408, 14.941], [3.288, 9.216, 14.626], [2.94, 7.008, 15.05], [0.997, 9.556, 18.713], [0.875, 6.925, 16.84], [5.896, 2.474, 12.408], [0.096, 2.707, 14.485], [6.502, 0.153, 13.515], [1.11, 0.298, 12.844], [3.122, 0.2, 18.16], [4.831, 3.923, 16.247], [10.315, 2.439, 12.251], [5.353, 9.259, 15.346], [6.54, 7.291, 15.491], [2.246, 0.852, 16.166], [8.148, 10.354, 19.092], [2.955, 8.572, 17.049], [9.955, 4.632, 17.002]]}, "structure_after_r2SCAN": {"cell_angstrom": [10.5, 10.5, 30.0], "elements": "O O O Si O O Si O O Si Si Si O O Si Si O Si O Si O Si Si Si O O Si O Si O O O Si Si O O Si O O Si O O Si O O O O O O O O O O Si O Si Si O O Si O O O O O O O O Si O O O O O O O Hf Hf Hf Hf Hf Hf O Hf O Hf O O O O Hf O Hf O O O Hf O O Hf O O O O O O Hf Hf O O O O Hf Hf O O O O O O O O O O Hf O O O O O Hf Hf Hf Hf O Hf O Hf O O O O O Hf Ba O O Th O O O O O Ba O Th Ba Th O Th O O O Ba", "tags": "10010000100000111011110111110010001010000100001011110011000110000111010121122221211111121222112222112211111121212121211121222121221122221212122111111111111111111111", "positions_angstrom": [[2.182, 2.133, 11.788], [1.394, 6.51, 7.544], [8.62, 4.161, 5.286], [9.744, 5.732, 10.541], [8.257, 10.079, 8.826], [5.277, 7.773, 5.758], [3.845, 8.242, 6.326], [9.301, 0.424, 6.725], [2.776, 6.64, 11.233], [4.896, 7.31, 9.037], [1.675, 0.043, 8.912], [8.517, 4.153, 8.414], [9.757, 8.275, 7.458], [2.667, 0.768, 7.875], [8.329, 10.285, 10.431], [6.842, 2.217, 11.175], [2.596, 5.951, 17.376], [6.628, 7.547, 6.612], [4.518, 5.801, 9.511], [2.471, 0.268, 11.98], [4.065, 2.045, 10.01], [8.597, 7.916, 12.334], [4.367, 3.67, 6.329], [3.734, 7.895, 11.738], [8.07, 8.83, 11.11], [0.083, 4.544, 11.208], [2.031, 7.259, 16.6], [9.574, 0.569, 11.033], [2.022, 5.938, 6.161], [6.277, 7.185, 8.179], [4.733, 8.182, 10.416], [3.202, 4.806, 6.195], [3.911, 0.792, 6.864], [8.727, 9.536, 7.376], [6.455, 2.798, 9.682], [3.847, 7.892, 7.93], [-0.141, 9.887, 13.579], [3.892, 2.138, 5.906], [4.679, 3.568, 7.918], [0.535, 7.675, 8.264], [0.061, 2.708, 6.455], [8.18, 2.988, 11.652], [7.195, 4.681, 5.957], [7.486, 8.92, 6.544], [1.434, 8.998, 8.508], [0.747, 5.16, 5.444], [10.015, 8.525, 12.829], [3.81, 9.864, 6.083], [10.478, 6.908, 9.637], [6.99, 0.608, 10.909], [3.939, 4.28, 11.627], [6.048, 5.202, 14.775], [7.202, 4.192, 7.495], [10.064, 4.243, 6.106], [8.894, 6.434, 11.767], [3.312, 5.333, 10.492], [5.148, 2.332, 8.847], [7.341, 6.294, 5.895], [0.371, 0.977, 8.711], [3.143, 3.023, 10.87], [2.271, 0.125, 10.372], [2.702, 7.331, 5.572], [9.688, 4.899, 7.557], [8.979, 2.593, 8.531], [5.714, 4.137, 5.479], [3.686, 0.461, 13.06], [2.412, 4.133, 9.851], [8.452, 5.054, 9.74], [9.943, 1.676, 7.579], [4.597, 7.67, 13.061], [5.21, 1.019, 7.86], [2.62, 9.011, 12.127], [9.435, 1.072, 24.735], [9.253, 10.38, 16.895], [9.477, 9.96, 21.122], [0.686, 3.465, 22.719], [2.438, 4.883, 23.2], [0.686, 2.22, 24.307], [7.692, 7.465, 24.31], [9.529, 8.47, 17.38], [5.938, 4.884, 23.2], [7.707, 3.805, 20.549], [6.207, 2.42, 20.236], [7.721, 9.052, 20.489], [0.938, 1.637, 19.522], [-0.084, 1.248, 15.67], [9.462, 4.681, 21.138], [7.697, 8.714, 22.728], [7.426, 4.864, 18.9], [0.687, 5.993, 22.92], [9.438, 10.129, 23.213], [0.689, 8.714, 22.727], [0.445, 3.334, 20.512], [5.879, 4.794, 21.1], [9.442, 8.761, 24.69], [2.437, 8.763, 24.683], [7.687, 2.218, 24.305], [2.435, 3.515, 24.675], [3.896, 6.836, 19.964], [5.71, 5.964, 19.163], [9.436, 3.514, 24.68], [4.186, 0.744, 22.916], [9.071, 8.089, 19.326], [5.908, 10.033, 21.091], [6.294, 7.655, 20.146], [1.152, 7.017, 20.046], [4.36, 8.641, 20.592], [2.327, 5.63, 19.328], [4.189, 5.997, 22.912], [4.206, 4.421, 18.986], [5.935, 3.514, 24.671], [2.413, 4.299, 21.001], [2.435, 10.131, 23.209], [5.675, 0.821, 19.125], [2.442, 6.32, 24.728], [4.79, 1.511, 17.544], [7.689, 0.741, 22.921], [9.066, 2.409, 20.039], [0.736, 4.416, 18.925], [3.803, 1.534, 20.008], [2.437, 1.074, 24.731], [7.506, 7.838, 13.496], [0.685, 0.742, 22.922], [4.184, 3.471, 22.717], [5.937, 10.132, 23.208], [4.483, 9.653, 18.908], [5.939, 6.321, 24.728], [8.124, 7.446, 16.549], [7.693, 3.465, 22.719], [7.69, 5.994, 22.916], [9.594, 0.933, 18.737], [4.341, 3.296, 20.63], [4.186, 2.22, 24.301], [4.19, 7.467, 24.306], [9.438, 6.319, 24.732], [9.439, 4.88, 23.205], [9.736, 2.283, 17.271], [0.689, 7.466, 24.311], [9.208, 0.48, 13.912], [5.94, 8.763, 24.68], [2.455, 9.552, 20.884], [4.188, 8.719, 22.724], [5.935, 1.074, 24.729], [0.6, 8.784, 20.51], [6.406, 5.104, 12.31], [5.423, 6.344, 17.303], [0.558, 9.627, 15.016], [3.019, 9.322, 14.65], [2.549, 7.166, 15.073], [0.478, 9.764, 18.726], [0.412, 7.147, 16.828], [5.827, 2.445, 12.366], [-0.101, 2.817, 14.436], [6.35, 0.163, 13.517], [1.028, 0.282, 12.825], [2.602, 0.396, 18.257], [4.311, 4.028, 16.294], [10.248, 2.473, 12.207], [5.074, 9.316, 15.334], [6.154, 7.28, 15.368], [1.819, 1.134, 16.302], [7.63, 10.564, 19.102], [2.522, 8.758, 17.057], [9.417, 4.854, 17.025]]}, "run_times": ["melt and quench of 2 cells with the learned potential PET-MAD, 64 runs (164 atoms): 2,105 to 6,146 s each on 4 vCPUs (AMD EPYC, Intel Xeon).", "r²SCAN relaxation, 128 runs (164 atoms): 163 to 2,644 s each on 16 vCPUs (AMD EPYC, Intel Xeon).", "HSE06 single point, 4 runs (164 atoms): 470 to 730 s each on 16 vCPUs (AMD EPYC, Intel Xeon)."]}